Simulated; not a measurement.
{"formula": "CaAgSbTe3", "space_group": "P2_1/m", "property": "point defect", "of": {"defect": "Ca vacancy"}, "method": {"name": "HSE06 supercell at one k-point, with the atoms held where r²SCAN+rVV10 left them after a search in PBEsol, and corrected for its size", "program": "VASP 6.6.1, with our DFT code for the band gap and the permittivities, and pydefect 0.10.1 for the correction"}, "notes": ["Charges from +2 to −2 were calculated, in a supercell of 48 atoms whose images lie 11.6 Å apart. There, at one mean-value k-point, away from Γ, VASP relaxed 29 defect structures with PBEsol, and then, with r²SCAN+rVV10, the best at each charge that the defect held. A relaxation stops, often at its first step in the second functional, once it is predicted to gain under 4 meV more in the first or 8 meV in the second, and that gain is counted. One that runs out of steps may have up to 50 meV left. The size correction (after Kumagai and Oba) uses a static permittivity of 28 to 100 by axis.", "At a charge of 0 or above, the vacancy's holes can bond the anions around it in many ways. So further starting structures brought those anions together, or moved one towards the empty site. The most promising new structures, if any, were also relaxed in r²SCAN+rVV10, and count where it finds them clearly lower. A still lower one isn't ruled out.", "The remaining notes are on the crystal's structure and ground state.", "r²SCAN+rVV10 puts Cu's and Ag's filled d levels too high, so such a compound's gap is typically 0.6 to 1.1 eV too narrow, and can close.", "With spin–orbit coupling a gap in r²SCAN+rVV10 is usually too narrow, so it needn't be nearer the real one than the gap without."], "caution": "Some of these results are doubtful; see the notes after them.", "values": {"host_band_gap_eV": 1.22, "stable_charges": [0, -1, -2], "transition_levels": [{"charges": "0/-1", "above_valence_band_eV": null, "below_conduction_band_eV": null}, {"charges": "-1/-2", "above_valence_band_eV": null, "below_conduction_band_eV": null}]}, "structure": {"cell": {"a": 8.771, "b": 4.334, "c": 9.632, "beta": 102}, "sites": [["Ag", "2e", 0.0758, 0.25, 0.0797], ["Ca", "2e", 0.1802, 0.25, 0.7575], ["Sb", "2e", 0.6698, 0.25, 0.6532], ["Te", "2e", 0.0972, 0.25, 0.3831], ["Te", "2e", 0.5792, 0.25, 0.3379], ["Te", "2e", 0.7372, 0.25, 0.9901]], "relaxed_in": "r²SCAN+rVV10", "starting_structure": "a calculated one from the Alexandria database"}, "ground_state": {"method": "r²SCAN+rVV10", "program": "our DFT code", "energy_above_hull_meV_per_atom": 73, "magnetic_order": "none"}, "notes_on_the_results": {"notes": ["VASP then ran HSE06 on five of the defect's structures and on the perfect cell, with the atoms held. Those are the states that were stable in r²SCAN or might become so, and the hybrid hasn't tested any other charge. The valence-band top is the perfect cell's highest level, moved by r²SCAN's step from its k-point to the true top, and the gap of 1.2 eV is HSE06's by our DFT code. These values leave out spin–orbit coupling, which narrows the ground state's gap by 0.22 eV.", "A carrier is widely spread in the hybrid. In so small a cell its exchange with itself and the size correction then make its level too deep, so that isn't settled. In our tests such acceptors came out 0.15 to 0.35 eV deeper than measured.", "As the Fermi level rises through the gap, the defect's charge goes from 0 to −1, then −2. (0/−1) isn't settled, and came out 0.03 eV above the valence-band top and 1.18 eV below the conduction-band bottom. (−1/−2) isn't settled, and came out 0.03 eV above the valence-band top and 1.18 eV below the conduction-band bottom. No positive state was found to be stable in the gap (though the crossing (+2/0) lies only 0.12 eV inside the valence band).", "Counting from the valence-band top, the study from r²SCAN+rVV10's energies, in the same gap, has (0/−1) shallow, under 0.01 eV from the valence-band top by a hydrogen-like model; (−1/−2) shallow, about 0.012 eV from the valence-band top by a hydrogen-like model.", "At a charge of −2, its 7 nearest Te (at first 3.22 to 3.53 Å away) move by under 0.05 Å on average, and its 3 nearest Ag (at first 3.41 to 3.70 Å away) move about 0.05 Å inwards. At a charge of −1, with one unpaired electron, its 7 nearest Te (at first 3.22 to 3.53 Å away) move about 0.05 Å outwards, and its 3 nearest Ag (at first 3.41 to 3.70 Å away) move about 0.05 Å inwards. At a charge of 0, its 7 nearest Te (at first 3.22 to 3.53 Å away) move by up to 0.5 Å inwards, and its 3 nearest Ag (at first 3.41 to 3.70 Å away) move by 0.1 to 0.7 Å outwards, and two Te have formed a bond of 2.87 Å.", "At a charge of −1 a carrier has a wide orbital, which in so small a cell gains up to 0.09 eV too much by exchange with itself, so it may be bound that much less."], "on_the_method": {"known_error": "This sort of defect wasn't checked systematically, but donors' levels deeper than 0.1 eV were 0.3 eV from measured ones on average, and anion vacancies' 0.5 eV."}}, "run_times": {"this_property": ["Our DFT code, r²SCAN single point, 2 runs (12 atoms): 12 s (30 k-points) and 23 s (120 k-points) on 4 vCPUs (AMD EPYC).", "Our DFT code, r²SCAN single point with band energies (12 atoms, 72 k-points, bands at 92 k-points): 21 s on 16 vCPUs (AMD EPYC).", "Our DFT code, r²SCAN single point with band energies, 3 runs (12 atoms): from 26 s (72 k-points, bands at 21 k-points) to 33 s (70 k-points, bands at 4 k-points) on 4 vCPUs, summing to 88 s.", "Our DFT code, HSE06 single point with band energies (12 atoms, 48 k-points, bands at 4 k-points): 3.1 min on 16 vCPUs (AMD EPYC).", "Our DFT code, HSE06 single point (12 atoms, 48 k-points): 1.9 min on 16 vCPUs (AMD EPYC).", "Our DFT code, r²SCAN DFPT Γ-point phonons, permittivity and Born charges with their ground state (12 atoms, 72 k-points, 216-point k-mesh for the density and further k-points of its own for the field's response): 8.4 min on 16 vCPUs (Intel Xeon).", "pydefect, finite-size charge corrections, 21 runs: 2 to 3 s each on 4 vCPUs, summing to 46 s.", "Its runs, timed or not, include those on the perfect crystal, and the semilocal search for the defect's structures."]}}